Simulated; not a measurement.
{"formula": "TiBr2", "space_group": "P-3m1", "property": "relaxed structure and ground state", "method": {"name": "vdW-DF3-opt2", "program": "VASP 6.6.1", "in_general": "The crystal is relaxed with density functional theory in VASP, a plane-wave PAW code, using vdW-DF3-opt2, a nonlocal van der Waals functional, with spin. DFT starts from a learned potential's guess (PET-MAD or PET-OMat) where that lies near the starting structure, and from the starting structure too where the guess goes far. A few collinear magnetic orders are tried wherever a moment survives, and the relaxation keeps the starting symmetry unless such an order lowers it. All this is at 0 K, for perfectly ordered crystals, without zero-point energy, spin–orbit coupling or a Hubbard U. VASP gives the energies, forces and stresses, and our own optimiser moves the atoms and the cell, with the stress corrected for the finite cutoff.", "caveats": ["The ground state's runs didn't search the filling of the open d or f shell, so a state of lower energy, perhaps with a gap, may have been missed."]}, "caution": "Some of these results are doubtful; see the notes after them.", "values": {"volume_Å3_per_atom": 23.92, "density_g_per_cm3": 4.81, "formation_energy_eV_per_atom": -1.108, "band_gap_eV": 0.0, "magnetic_order": "antiferromagnetic", "net_spin_moment_μB_per_formula_unit": 0.0, "largest_atomic_spin_moment_μB": 1.22}, "structure": {"cell": {"a": 3.583, "c": 6.452}, "sites": [["Ti", "1a", 0, 0, 0], ["Br", "2d", "1/3", "2/3", 0.2538]], "relaxed_in": "vdW-DF3-opt2", "starting_structure": "a calculated one from the Materials Project", "before_relaxation": {"space_group": "P-3m1", "cell": {"a": 3.881, "c": 6.424}, "sites": [["Ti", "1a", 0, 0, 0], ["Br", "2d", "1/3", "2/3", 0.2349]]}}, "measured": ["Measured at an unlisted temperature: a = 3.629 Å and c = 6.492 Å (Ehrlich et al., Zeitschrift für anorganische und allgemeine Chemie 312, 80, 1961; COD 1535971). The relaxed volume is 3.1% smaller. Only the cell is compared, since that entry's coordinates are uncertain."], "notes_on_the_results": {"notes": ["Relaxed TiBr₂: space group P-3m1, 3 atoms in the primitive cell, 23.92 Å³ per atom, 4.81 g/cm³", "Neighbours: Ti has 6 Br at 2.64 Å [TiBr₆ octahedron, angles 86 to 94°]. Br has 3 Ti at 2.64 Å. The shortest Ti–Ti distance is 3.58 Å.", "The strongest bonds, judged by their lengths, form layers, and the shortest contact between those is Br–Br at 3.79 Å.", "DFT ends in this structure both from the starting structure and from a learned potential's guess.", "Formation energy: −1.108 eV per atom, from ω-Ti (space group P6/mmm; vdW-DF3-opt2 puts this form 12 meV per atom lower than hcp Ti) and solid Br₂ (space group Cmce).", "Magnetism: antiferromagnetic, with no net moment. Spins are opposed in 2/3 of the Ti–Ti pairs at 3.58 Å. The moments within atomic spheres, whose radii are about 0.4 of each atom's shortest bond and so grow with it, are Ti ±1.22 μB.", "This is the lowest state found from 23 collinear starts. On one structure close to the final one, rougher runs with fewer k-points give the states these energies in meV per Ti, by the share of Ti–Ti pairs that are opposed: this order (2/3 at 3.58 Å, 1/3 at 6.21 Å and all at 6.45 Å), −63; 2/3 at 3.58 Å, 2/3 at 6.21 Å and all at 6.45 Å, −48; 2/3 at 3.58 Å, 2/3 at 6.21 Å and none at 6.45 Å, −46; none at 3.58 Å, none at 6.21 Å and all at 6.45 Å (0.9 μB on Ti), −6.4; parallel (0.8 μB on Ti), 0. With each relaxed and with the full k-points, this state lies 57 meV per Ti below parallel spins.", "By our own fit to the orders' energies, the Ti–Ti pairs at 3.58 Å favour opposed spins, yet this order has 1/3 of them parallel. So a non-collinear order, which this search leaves out, is likely to be lower on the undistorted crystal, although this order's distortion can make up for that.", "This order strains the crystal by up to 1.3% and shifts atoms by up to 0.08 Å, which is averaged out in the structure above. Before that averaging, Ti has 6 Br (4 at 2.63 and 2 at 2.67 Å).", "Band gap (vdW-DF3-opt2): none, so it is a metal. The density of states at the Fermi level, averaged over about 0.1 eV, is 0.74 per eV per atom."]}, "run_times": {"this_calculation": ["VASP, vdW-DF3-opt2 single point, 35 runs (light settings): from 15 s (3 atoms, 243 k-points) to 3.0 min (12 atoms, 64 k-points, spin-polarised) on 16 vCPUs, summing to 34 min.", "The learned potential PET-OMat, finite-difference Hessian to precondition DFT's relaxation, 15 runs: from 8 s (3 atoms) to 12 s (6 atoms) on 4 vCPUs (Intel Xeon), summing to 2.4 min.", "VASP, vdW-DF3-opt2 relaxation, 15 runs: from 34 s (3 atoms, 196 k-points, 3 steps) to 34 min (12 atoms, 512 k-points, spin-polarised, 3 steps) on 16 vCPUs, summing to 2.1 h.", "VASP, vdW-DF3-opt2 single point with band energies (12 atoms, 512 k-points, bands at 121 k-points, spin-polarised): 26 min on 16 vCPUs (AMD EPYC).", "Together these used 49 vCPU-hours."]}}